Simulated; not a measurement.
{"formula": "SrRhAsF", "space_group": "P4/nmm", "property": "magnetic moments under pressure", "method": {"name": "r²SCAN, from cells of slightly less and more volume with the shape and atoms relaxed, at 0 K", "program": "dft", "known_error": "In our tests of r²SCAN on three strongly magnetic metals, the net moment's fall with pressure was within 12% of the measured one in two of them, but three times too small in YFe₂, and in 29 crystals whose d ln m/d ln V was 1 or more, another meta-GGA found no magnetic order in half, and typically differed by a factor of two in the rest."}, "caution": "Some of these results are doubtful; see the notes after them.", "values": {"log_moment_slope_with_log_volume": 7.82, "hydrostatic_bulk_modulus_GPa": 72.6}, "structure": {"origin_choice": 2, "cell": {"a": 4.14, "c": 8.591}, "sites": [["Sr", "2c", 0.25, 0.25, 0.34], ["Rh", "2a", 0.75, 0.25, 0], ["As", "2c", 0.25, 0.25, 0.8482], ["F", "2b", 0.75, 0.25, 0.5]], "relaxed_in": "r²SCAN", "starting_structure": "a calculated one from the Alexandria database"}, "ground_state": {"method": "r²SCAN", "program": "dft", "energy_above_hull_meV_per_atom": 0, "magnetic_order": "ferromagnetic", "kind_of_order_is_decided_in_this_method": false}, "notes_on_the_results": {"notes": ["With 2% less and more volume (steps of 0.02 in ln V), and the shape and atoms relaxed, in the same magnetic order, the pressure changes by +1.51 and −1.39 GPa, which is a bulk modulus of 72.6 GPa. Each 1% of volume changes a by 0.30% and c by 0.39%.", "The integral of the spin density's size, which is 0.09 μB per atom, changes by −17.05% when squeezed and by +14.23% when stretched, so d ln m/d ln V is 7.82. The net moment changes by −0.065 and +0.054 μB per formula unit.", "Its elastic constants didn't settle whether the structure is mechanically stable, and these results are for it with its symmetry kept.", "The remaining notes are on the crystal's structure and ground state.", "The magnetic order is undecided, since the lowest states are too close to rank with confidence. DFT often gives a metal weak moments that the real one lacks, so this one's may not be real."]}, "run_times": {"this_property": ["r²SCAN relaxation in a fixed cell, 7 runs (8 atoms, 576 k-points, spin-polarised, 3 steps): 14 to 21 s each on 16 vCPUs (AMD EPYC), summing to 2.1 min."]}}